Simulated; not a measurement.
{"formula": "La2Ni4CuGe3", "space_group": "P-4m2", "property": "relaxed structure and formation energy", "method": {"name": "r²SCAN", "program": "dft", "known_error": "On alloys and other crystals with few anions or none in our tests, it missed measured formation enthalpies by 0.05 eV per atom and volumes by 1.5% on average. Its competing phases and elements may have used any of our builds. Put on one zero, their energies agreed within 0.13 meV per atom in nine of ten, but about one magnetic run in fifty ended in another state."}, "notes": ["A learned potential took the relaxation's first steps, and DFT finished it. No distortion of lower symmetry was looked for, except any that an order of spins or orbitals brings, so the crystal may be unstable against one.", "The hull is built from a list of measured and predicted phases of these elements, in the same method. Most of those were relaxed by a learned potential and then loosely by DFT, which in a few left the potential's cell as it was.", "In our tests the cohesive energies of 22 transition metals missed by 0.4 eV per atom on average, and a compound carries its elements' errors in proportion.", "The states at the Fermi level are averaged over about 0.1 eV.", "A label such as Ni1 counts that element's sites, in the structure's order.", "The formation energy is relative to double hcp La, ferromagnetic fcc Ni, fcc Cu and diamond Ge.", "Our list of phases has no other structure of this formula, so none was compared."], "structure": {"cell": {"a": 4.185, "c": 9.608}, "sites": [["La", "2g", 0, 0.5, 0.2534], ["Ni", "1a", 0, 0, 0], ["Ni", "1b", 0.5, 0.5, 0], ["Ni", "2g", 0, 0.5, 0.6251], ["Cu", "1c", 0.5, 0.5, 0.5], ["Ge", "1d", 0, 0, 0.5], ["Ge", "2g", 0, 0.5, 0.8753]], "relaxed_in": "r²SCAN", "before_relaxation": {"source": "a calculated one from the Alexandria database", "space_group": "P-4m2", "cell": {"a": 4.211, "c": 9.667}, "sites": [["La", "2g", 0, 0.5, 0.2535], ["Ni", "1a", 0, 0, 0], ["Ni", "1b", 0.5, 0.5, 0], ["Ni", "2g", 0, 0.5, 0.6277], ["Cu", "1c", 0.5, 0.5, 0.5], ["Ge", "1d", 0, 0, 0.5], ["Ge", "2g", 0, 0.5, 0.8759]]}}, "values": {"formation_energy_eV_per_atom": -0.587, "energy_above_hull_meV_per_atom": 3, "cohesive_energy_eV_per_atom": 4.79, "band_gap_eV": 0.0, "states_at_fermi_level_per_eV_per_atom": 0.67, "unenhanced_sommerfeld_coefficient_mJ_per_K2_per_mol_of_atoms": 1.57, "density_g_per_cm3": 7.84, "volume_Å3_per_atom": 16.82, "magnetic_order": "none", "dimensions_of_bonding": 3, "is_polar": false, "nearest_neighbours_Å": {"Ni–Ge": 2.4, "Ni–Cu": 2.41, "La–Cu": 3.16}, "neighbours": {"La": "2 Cu at 3.16 Å, 6 Ge (2 at 3.16 and 4 at 3.21 Å) and 8 Ni (4 at 3.18 and 4 at 3.21 Å) [1 more Ge at 3.63 Å]", "Ni1 and Ni2": "4 Ge at 2.41 Å, 4 Ni at 2.96 Å and 4 La at 3.21 Å", "Ni3": "3 Ge (1 at 2.40 and 2 at 2.41 Å), 2 Cu at 2.41 Å and 4 La at 3.18 Å", "Cu": "4 Ni at 2.41 Å, 4 Ge at 2.96 Å and 4 La at 3.16 Å", "Ge1": "4 Ni at 2.41 Å, 4 Cu at 2.96 Å and 4 La at 3.16 Å", "Ge2": "5 Ni (1 at 2.40 and 4 at 2.41 Å) and 4 La at 3.21 Å [1 more La at 3.63 Å]"}, "shortest_distances_of_other_pairs_Å": {"Ge–Ge": 3.81}, "lowest_mixture_of_other_formulas": [{"formula": "LaNi2Ge2", "space_group": "I4/mmm", "share_of_atoms": 0.41, "formation_energy_eV_per_atom": -0.701, "structure_is_from": "the Materials Project"}, {"formula": "La3Ni4Ge4", "space_group": "Immm", "share_of_atoms": 0.29, "formation_energy_eV_per_atom": -0.739, "structure_is_by_analogy": true}, {"formula": "LaNi4Ge", "space_group": "Cmmm", "share_of_atoms": 0.183, "formation_energy_eV_per_atom": -0.419, "structure_is_by_analogy": true}, {"formula": "LaNiCu12", "space_group": "Fm-3c", "share_of_atoms": 0.117, "formation_energy_eV_per_atom": -0.094, "structure_is_by_analogy": true}], "energy_above_that_mixture_meV_per_atom": 3}, "notes_on_the_results": {"notes": ["The relaxed crystal is itself among the listed phases, one from Alexandria.", "No lower state came from starting with parallel or opposed spins. The first, coarse run had moments, which died in the relaxation."]}, "run_times": {"relaxation_and_ground_state": ["The learned potential PET-OMat, first guess at the structure, which DFT may not use (10 atoms): 12 s on 4 vCPUs (AMD EPYC).", "r²SCAN single point, 10 runs: from 13 s (10 atoms, 196 k-points, light settings) to 71 s (20 atoms, 98 k-points, spin-polarised, light settings) on 4 vCPUs (AMD EPYC), summing to 4.5 min.", "r²SCAN single point, 2 runs (20 atoms, spin-polarised, light settings): 31 s (108 k-points) and 60 s (128 k-points) on 16 vCPUs (AMD EPYC).", "r²SCAN relaxation, 2 runs (10 atoms, 256 k-points, spin-polarised, 4 steps): 19 to 21 s each on 16 vCPUs (AMD EPYC).", "r²SCAN single point with band energies (10 atoms, 256 k-points, bands at 144 k-points): 13 s on 16 vCPUs (AMD EPYC).", "Together these used 57 vCPU-minutes."]}}